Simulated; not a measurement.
{"formula": "Sr2ZnH6", "space_group": "P-3m1", "property": "Bader charges", "method": {"name": "r²SCAN, with Bader's analysis of the density", "program": "our DFT code", "known_error": "In our tests on over 100 crystals, our DFT code's and VASP's mean charges of an element differed by 0.01 e in the median, and by about 0.3 e at most, in perchlorates, where our DFT code's match a calculation with all the electrons."}, "notes": ["A Bader charge is not an oxidation state: in a salt it's usually smaller, and in an alloy it also counts how the atoms share the space.", "Our own script averages the atoms' charges, and gives any maximum of the density on a bond between two like atoms of a non-metal or metalloid to those atoms.", "The remaining notes are on the crystal's structure and ground state.", "The gap in r²SCAN is typically 20 to 30% too narrow, by our tests."], "structure": {"cell": {"a": 5.273, "c": 4.261}, "sites": [["Sr", "2d", "1/3", "2/3", 0.2571], ["Zn", "1a", 0, 0, 0], ["H", "6i", 0.1692, 0.8308, 0.7687]], "relaxed_in": "r²SCAN", "starting_structure": "a calculated one from the Alexandria database"}, "values": {"mean_charges_e": {"Sr": 1.47, "Zn": 0.78, "H": -0.62}, "mean_basin_volumes_Å3": {"Sr": 17.8, "Zn": 11.9, "H": 9.2}}, "ground_state": {"method": "r²SCAN", "program": "our DFT code", "energy_above_hull_meV_per_atom": 60, "magnetic_order": "none"}, "run_times": {"this_property": ["Our DFT code, r²SCAN single point with Bader charges (9 atoms, 432 k-points): 10 s on 4 vCPUs (Intel Xeon)."]}}